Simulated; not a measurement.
{"formula": "BaPd3Sn2", "space_group": "P6/mmm", "property": "band gap", "method": {"name": "HSE06, without phonons or spin–orbit coupling", "program": "dft", "known_error": "In our tests HSE06 closed several narrow gaps, of up to 0.3 eV, and an optical one of 0.75 eV. A zero can also be false where the real crystal has a lower symmetry."}, "values": {"band_gap_eV": 0.0, "band_gap_with_spin_orbit_eV": null}, "structure": {"cell": {"a": 6.183, "c": 4.101}, "sites": [["Ba", "1a", 0, 0, 0], ["Pd", "3g", 0.5, 0, 0.5], ["Sn", "2c", "1/3", "2/3", 0]], "relaxed_in": "r²SCAN", "starting_structure": "a calculated one from the Alexandria database"}, "ground_state": {"method": "r²SCAN", "program": "dft", "energy_above_hull_meV_per_atom": 53, "band_gap_eV": 0.0, "band_gap_with_spin_orbit_eV": 0.0, "magnetic_order": "none"}, "notes_on_the_results": {"notes": ["HSE06 with spin–orbit coupling wasn't run, since so plain a metal would have no gap with it either."]}, "run_times": {"this_property": ["HSE06 single point with band energies (6 atoms, 175 k-points, bands at 9 k-points): 23 s on 16 vCPUs (AMD EPYC)."]}}